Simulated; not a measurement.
{"material": "amorphous Hf₀.₆Sc₀.₄O₁.₈ on GaN", "family": "amorphous insulators on GaN and silicon carbide", "design": {"channel": "GaN", "host": "Hf", "guest": "Sc", "share": 0.4, "nitrogen": 0}, "what": "one periodic stack of amorphous Hf₀.₆Sc₀.₄O₁.₈ and GaN(0001), with two interfaces", "formula": "Ga120Hf24Sc16H18N120O81", "method": "Quenched from the melt with the learned potential PET-MAD, and partly relaxed in r²SCAN with the channel's inner planes held. The barriers use this stack's line-up, HSE06 edges for the channel, and dielectric-dependent PBE0 edges for the vibrating glass. The channel is two mirrored halves, whose backs are capped with hydrogen and face each other across a gap.", "check_against_measurements": {"summary": "Barriers for holes were compared with 18 photoemission values from three groups, mostly of simple oxides on GaN. A change of insulator within one group's values was 0.63 eV off, against 1.03 eV for predicting no change, but among the metal oxides alone it was hardly better than predicting no change. Barriers for electrons failed the same check (1.6 eV off, no better than no change), and oxynitrides, the interface's own dipole and the other properties are unchecked.", "properties": {"barrier for holes": {"bar": "missed, with an error in a change of 0.63 eV, where 0.5 was allowed and predicting no change gives 1.03", "least_change_taken_as_resolved": "0.65 eV"}}, "failed": {"barrier for electrons": "an error in a change of 1.63 eV, against a bar of 0.50 and 1.60 for predicting no change"}}, "caveats": ["The hybrid's gaps of these glasses can miss those of real films by about 2 eV either way. Silica's is 9.9 eV against a measured 8.9 (Afanas'ev and Stesmans, 2000), and MgO's barriers on GaN are 2.3 eV for holes and 0.1 for electrons, against a measured 1.2 and 2.8 (Supardan and colleagues, 2019)."], "caution": "Some of these results are doubtful; see the notes after them.", "against_photoemission": "This very pair wasn't compared. In the check's HfO₂ on GaN, the barrier for holes is 0.31 eV above the median of 2 series of measurements (whose values span 1.3 eV). This design may miss by another amount.", "quench_ps": 13.8, "barriers_ev": {"electrons": 2.362, "holes": 0.56}, "r2scan_gap_at_one_k_point_ev": 2.392, "largest_force_left_ev_angstrom": 0.125, "structure_from_learned_potential": {"lattice_angstrom": [[9.567, 5.524, 0.0], [-9.567, 5.524, 0.0], [0.0, 0.0, 46.813]], "sites_fractional": [["Ga", 0.0049, 0.5024, 0.6012], ["Ga", 0.1706, 0.837, 0.6011], ["Ga", 0.9965, 0.9991, 0.6012], ["Ga", 0.1667, 0.3331, 0.6003], ["Ga", 0.3343, 0.6696, 0.5963], ["Ga", 0.3351, 0.1648, 0.6023], ["Ga", 0.5016, 0.4994, 0.5916], ["Ga", 0.6675, 0.8321, 0.5965], ["Ga", 0.502, 0.999, 0.5992], ["Ga", 0.6698, 0.3332, 0.5998], ["Ga", 0.838, 0.6657, 0.5993], ["Ga", 0.8335, 0.1679, 0.5968], ["N", 0.1668, 0.6697, 0.5854], ["N", 0.3357, 0.0005, 0.5861], ["N", 0.1669, 0.1657, 0.5877], ["N", 0.333, 0.4983, 0.5853], ["N", 0.5022, 0.834, 0.5842], ["N", 0.4998, 0.3312, 0.586], ["N", 0.6709, 0.6646, 0.5845], ["N", 0.8339, 0.9995, 0.5847], ["N", 0.6654, 0.1653, 0.5846], ["N", 0.8379, 0.5003, 0.5862], ["N", 0.0029, 0.8366, 0.5866], ["N", 0.0037, 0.3373, 0.5856], ["Ga", 0.1653, 0.6673, 0.5439], ["Ga", 0.3333, 0.9996, 0.5445], ["Ga", 0.1667, 0.166, 0.5451], ["Ga", 0.3314, 0.4991, 0.5428], ["Ga", 0.5004, 0.8345, 0.543], ["Ga", 0.4997, 0.3303, 0.5435], ["Ga", 0.669, 0.6677, 0.5425], ["Ga", 0.8345, 0.0005, 0.5434], ["Ga", 0.666, 0.166, 0.5435], ["Ga", 0.8344, 0.4999, 0.5444], ["Ga", 0.0012, 0.8346, 0.5445], ["Ga", 0.0007, 0.3348, 0.544], ["N", 0.0, 0.5, 0.5302], ["N", 0.1667, 0.8333, 0.5302], ["N", 0.0, 0.0, 0.5302], ["N", 0.1667, 0.3333, 0.5302], ["N", 0.3333, 0.6667, 0.5302], ["N", 0.3333, 0.1667, 0.5302], ["N", 0.5, 0.5, 0.5302], ["N", 0.6667, 0.8333, 0.5302], ["N", 0.5, 0.0, 0.5302], ["N", 0.6667, 0.3333, 0.5302], ["N", 0.8333, 0.6667, 0.5302], ["N", 0.8333, 0.1667, 0.5302], ["Ga", 0.0, 0.5, 0.4884], ["Ga", 0.1667, 0.8333, 0.4884], ["Ga", 0.0, 0.0, 0.4884], ["Ga", 0.1667, 0.3333, 0.4884], ["Ga", 0.3333, 0.6667, 0.4884], ["Ga", 0.3333, 0.1667, 0.4884], ["Ga", 0.5, 0.5, 0.4884], ["Ga", 0.6667, 0.8333, 0.4884], ["Ga", 0.5, 0.0, 0.4884], ["Ga", 0.6667, 0.3333, 0.4884], ["Ga", 0.8333, 0.6667, 0.4884], ["Ga", 0.8333, 0.1667, 0.4884], ["N", 0.1667, 0.6667, 0.4747], ["N", 0.3333, 1.0, 0.4747], ["N", 0.1667, 0.1667, 0.4747], ["N", 0.3333, 0.5, 0.4747], ["N", 0.5, 0.8333, 0.4747], ["N", 0.5, 0.3333, 0.4747], ["N", 0.6667, 0.6667, 0.4747], ["N", 0.8333, 1.0, 0.4747], ["N", 0.6667, 0.1667, 0.4747], ["N", 0.8333, 0.5, 0.4747], ["N", 0.0, 0.8333, 0.4747], ["N", 1.0, 0.3333, 0.4747], ["Ga", 0.1667, 0.6667, 0.4329], ["Ga", 0.3333, 1.0, 0.4329], ["Ga", 0.1667, 0.1667, 0.4329], ["Ga", 0.3333, 0.5, 0.4329], ["Ga", 0.5, 0.8333, 0.4329], ["Ga", 0.5, 0.3333, 0.4329], ["Ga", 0.6667, 0.6667, 0.4329], ["Ga", 0.8333, 1.0, 0.4329], ["Ga", 0.6667, 0.1667, 0.4329], ["Ga", 0.8333, 0.5, 0.4329], ["Ga", 0.0, 0.8333, 0.4329], ["Ga", 1.0, 0.3333, 0.4329], ["N", 0.0, 0.5, 0.4192], ["N", 0.1667, 0.8333, 0.4192], ["N", 0.0, 0.0, 0.4192], ["N", 0.1667, 0.3333, 0.4192], ["N", 0.3333, 0.6667, 0.4192], ["N", 0.3333, 0.1667, 0.4192], ["N", 0.5, 0.5, 0.4192], ["N", 0.6667, 0.8333, 0.4192], ["N", 0.5, 0.0, 0.4192], ["N", 0.6667, 0.3333, 0.4192], ["N", 0.8333, 0.6667, 0.4192], ["N", 0.8333, 0.1667, 0.4192], ["Ga", 0.0, 0.5, 0.3774], ["Ga", 0.1667, 0.8333, 0.3774], ["Ga", 0.0, 0.0, 0.3774], ["Ga", 0.1667, 0.3333, 0.3774], ["Ga", 0.3333, 0.6667, 0.3774], ["Ga", 0.3333, 0.1667, 0.3774], ["Ga", 0.5, 0.5, 0.3774], ["Ga", 0.6667, 0.8333, 0.3774], ["Ga", 0.5, 0.0, 0.3774], ["Ga", 0.6667, 0.3333, 0.3774], ["Ga", 0.8333, 0.6667, 0.3774], ["Ga", 0.8333, 0.1667, 0.3774], ["N", 0.1667, 0.6667, 0.3638], ["N", 0.3333, 1.0, 0.3638], ["N", 0.1667, 0.1667, 0.3638], ["N", 0.3333, 0.5, 0.3638], ["N", 0.5, 0.8333, 0.3638], ["N", 0.5, 0.3333, 0.3638], ["N", 0.6667, 0.6667, 0.3638], ["N", 0.8333, 1.0, 0.3638], ["N", 0.6667, 0.1667, 0.3638], ["N", 0.8333, 0.5, 0.3638], ["N", 0.0, 0.8333, 0.3638], ["N", 1.0, 0.3333, 0.3638], ["H", 0.3333, 1.0, 0.342], ["H", 0.1667, 0.1667, 0.342], ["H", 0.3333, 0.5, 0.342], ["H", 0.5, 0.8333, 0.342], ["H", 0.6667, 0.6667, 0.342], ["H", 0.6667, 0.1667, 0.342], ["H", 0.8333, 0.5, 0.342], ["H", 0.0, 0.8333, 0.342], ["H", 1.0, 0.3333, 0.342], ["Ga", 0.999, 0.4965, 0.9989], ["Ga", 0.1686, 0.8336, 0.0077], ["Ga", 0.0011, 0.0022, 0.0004], ["Ga", 0.1698, 0.335, 0.9987], ["Ga", 0.3388, 0.6667, 0.9996], ["Ga", 0.3331, 0.1693, 0.0008], ["Ga", 0.5017, 0.499, 0.9993], ["Ga", 0.6668, 0.8347, 0.0005], ["Ga", 0.5043, 0.0018, 0.0044], ["Ga", 0.6679, 0.3352, 0.0012], ["Ga", 0.8332, 0.6632, 0.9966], ["Ga", 0.8366, 0.1685, 0.999], ["N", 0.1694, 0.6658, 0.0129], ["N", 0.3337, 0.0023, 0.0152], ["N", 0.1668, 0.1676, 0.0139], ["N", 0.3354, 0.4999, 0.0135], ["N", 0.5004, 0.8321, 0.0152], ["N", 0.4993, 0.3332, 0.0146], ["N", 0.6701, 0.6677, 0.0124], ["N", 0.8343, 0.0005, 0.014], ["N", 0.6725, 0.1705, 0.0145], ["N", 0.8359, 0.5023, 0.0135], ["N", 0.9987, 0.8313, 0.0126], ["N", 0.0036, 0.3331, 0.0137], ["Ga", 0.167, 0.664, 0.0558], ["Ga", 0.3345, 0.0021, 0.057], ["Ga", 0.1666, 0.1675, 0.0554], ["Ga", 0.3336, 0.4993, 0.0551], ["Ga", 0.5001, 0.8321, 0.0562], ["Ga", 0.5001, 0.3339, 0.0557], ["Ga", 0.6672, 0.6666, 0.0546], ["Ga", 0.8331, 0.0006, 0.0553], ["Ga", 0.6692, 0.1685, 0.0559], ["Ga", 0.834, 0.5009, 0.055], ["Ga", 0.9971, 0.8326, 0.0557], ["Ga", 0.0006, 0.3327, 0.055], ["N", 0.0, 0.5, 0.0692], ["N", 0.1667, 0.8333, 0.0692], ["N", 0.0, 0.0, 0.0692], ["N", 0.1667, 0.3333, 0.0692], ["N", 0.3333, 0.6667, 0.0692], ["N", 0.3333, 0.1667, 0.0692], ["N", 0.5, 0.5, 0.0692], ["N", 0.6667, 0.8333, 0.0692], ["N", 0.5, 0.0, 0.0692], ["N", 0.6667, 0.3333, 0.0692], ["N", 0.8333, 0.6667, 0.0692], ["N", 0.8333, 0.1667, 0.0692], ["Ga", 0.0, 0.5, 0.111], ["Ga", 0.1667, 0.8333, 0.111], ["Ga", 0.0, 0.0, 0.111], ["Ga", 0.1667, 0.3333, 0.111], ["Ga", 0.3333, 0.6667, 0.111], ["Ga", 0.3333, 0.1667, 0.111], ["Ga", 0.5, 0.5, 0.111], ["Ga", 0.6667, 0.8333, 0.111], ["Ga", 0.5, 0.0, 0.111], ["Ga", 0.6667, 0.3333, 0.111], ["Ga", 0.8333, 0.6667, 0.111], ["Ga", 0.8333, 0.1667, 0.111], ["N", 0.1667, 0.6667, 0.1246], ["N", 0.3333, 1.0, 0.1246], ["N", 0.1667, 0.1667, 0.1246], ["N", 0.3333, 0.5, 0.1246], ["N", 0.5, 0.8333, 0.1246], ["N", 0.5, 0.3333, 0.1246], ["N", 0.6667, 0.6667, 0.1246], ["N", 0.8333, 1.0, 0.1246], ["N", 0.6667, 0.1667, 0.1246], ["N", 0.8333, 0.5, 0.1246], ["N", 0.0, 0.8333, 0.1246], ["N", 1.0, 0.3333, 0.1246], ["Ga", 0.1667, 0.6667, 0.1664], ["Ga", 0.3333, 1.0, 0.1664], ["Ga", 0.1667, 0.1667, 0.1664], ["Ga", 0.3333, 0.5, 0.1664], ["Ga", 0.5, 0.8333, 0.1664], ["Ga", 0.5, 0.3333, 0.1664], ["Ga", 0.6667, 0.6667, 0.1664], ["Ga", 0.8333, 1.0, 0.1664], ["Ga", 0.6667, 0.1667, 0.1664], ["Ga", 0.8333, 0.5, 0.1664], ["Ga", 0.0, 0.8333, 0.1664], ["Ga", 1.0, 0.3333, 0.1664], ["N", 0.0, 0.5, 0.1801], ["N", 0.1667, 0.8333, 0.1801], ["N", 0.0, 0.0, 0.1801], ["N", 0.1667, 0.3333, 0.1801], ["N", 0.3333, 0.6667, 0.1801], ["N", 0.3333, 0.1667, 0.1801], ["N", 0.5, 0.5, 0.1801], ["N", 0.6667, 0.8333, 0.1801], ["N", 0.5, 0.0, 0.1801], ["N", 0.6667, 0.3333, 0.1801], ["N", 0.8333, 0.6667, 0.1801], ["N", 0.8333, 0.1667, 0.1801], ["Ga", 0.0, 0.5, 0.2219], ["Ga", 0.1667, 0.8333, 0.2219], ["Ga", 0.0, 0.0, 0.2219], ["Ga", 0.1667, 0.3333, 0.2219], ["Ga", 0.3333, 0.6667, 0.2219], ["Ga", 0.3333, 0.1667, 0.2219], ["Ga", 0.5, 0.5, 0.2219], ["Ga", 0.6667, 0.8333, 0.2219], ["Ga", 0.5, 0.0, 0.2219], ["Ga", 0.6667, 0.3333, 0.2219], ["Ga", 0.8333, 0.6667, 0.2219], ["Ga", 0.8333, 0.1667, 0.2219], ["N", 0.1667, 0.6667, 0.2356], ["N", 0.3333, 1.0, 0.2356], ["N", 0.1667, 0.1667, 0.2356], ["N", 0.3333, 0.5, 0.2356], ["N", 0.5, 0.8333, 0.2356], ["N", 0.5, 0.3333, 0.2356], ["N", 0.6667, 0.6667, 0.2356], ["N", 0.8333, 1.0, 0.2356], ["N", 0.6667, 0.1667, 0.2356], ["N", 0.8333, 0.5, 0.2356], ["N", 0.0, 0.8333, 0.2356], ["N", 1.0, 0.3333, 0.2356], ["H", 0.3333, 1.0, 0.2574], ["H", 0.1667, 0.1667, 0.2574], ["H", 0.3333, 0.5, 0.2574], ["H", 0.5, 0.8333, 0.2574], ["H", 0.6667, 0.6667, 0.2574], ["H", 0.6667, 0.1667, 0.2574], ["H", 0.8333, 0.5, 0.2574], ["H", 0.0, 0.8333, 0.2574], ["H", 1.0, 0.3333, 0.2574], ["Sc", 0.5414, 0.6693, 0.7153], ["O", 0.2906, 0.2421, 0.8435], ["O", 0.1898, 0.3384, 0.959], ["O", 0.9653, 0.0544, 0.6964], ["Sc", 0.5095, 0.8101, 0.6584], ["O", 0.0528, 0.5472, 0.8546], ["O", 0.6132, 0.3676, 0.7412], ["O", 0.8538, 0.1694, 0.9596], ["O", 0.4363, 0.7074, 0.9083], ["O", 0.7723, 0.3279, 0.7909], ["O", 0.4207, 0.0989, 0.8684], ["Hf", 0.8088, 0.8081, 0.663], ["O", 0.3936, 0.5787, 0.7485], ["O", 0.1802, 0.4789, 0.914], ["Sc", 0.4885, 0.1568, 0.9421], ["O", 0.6727, 0.9566, 0.9107], ["Hf", 0.1115, 0.7403, 0.8318], ["O", 0.5964, 0.8509, 0.7377], ["Hf", 0.73, 0.5179, 0.7101], ["O", 0.8764, 0.3482, 0.9026], ["O", 0.9545, 0.805, 0.6886], ["O", 0.1052, 0.2747, 0.773], ["O", 0.5841, 0.2959, 0.9101], ["Hf", 0.309, 0.4664, 0.7836], ["O", 0.7214, 0.565, 0.7945], ["Hf", 0.8418, 0.9968, 0.9357], ["O", 0.3991, 0.637, 0.686], ["O", 0.652, 0.6066, 0.6859], ["O", 0.7521, 0.6561, 0.7397], ["O", 0.6146, 0.0161, 0.8519], ["Hf", 0.5738, 0.1687, 0.7259], ["O", 0.1736, 0.8435, 0.6412], ["Hf", 0.3259, 0.0901, 0.8333], ["O", 0.3075, 0.778, 0.8526], ["Sc", 0.6091, 0.1405, 0.8823], ["Hf", 0.7367, 0.6659, 0.8321], ["O", 0.3715, 0.675, 0.9607], ["O", 0.7017, 0.32, 0.6956], ["O", 0.8983, 0.6593, 0.8482], ["Hf", 0.1744, 0.155, 0.933], ["O", 0.6736, 0.323, 0.6377], ["O", 0.0647, 0.366, 0.6887], ["O", 0.5962, 0.4883, 0.8499], ["Hf", 0.6619, 0.482, 0.9327], ["O", 0.867, 0.8465, 0.8027], ["O", 0.9548, 0.9963, 0.6408], ["Sc", 0.9808, 0.0646, 0.783], ["O", 0.1547, 0.9168, 0.8535], ["O", 0.0497, 0.7838, 0.7402], ["O", 0.6532, 0.7968, 0.6351], ["Hf", 0.0543, 0.9602, 0.7193], ["O", 0.4208, 0.373, 0.7887], ["Hf", 0.9969, 0.3456, 0.9331], ["O", 0.495, 0.004, 0.9659], ["O", 0.7346, 0.2896, 0.8521], ["Sc", 0.9683, 0.7561, 0.9207], ["O", 0.2879, 0.7785, 0.7519], ["Sc", 0.4605, 0.786, 0.7693], ["Sc", 0.0187, 0.6836, 0.6631], ["Hf", 0.889, 0.7319, 0.7731], ["O", 0.3152, 0.3206, 0.9098], ["O", 0.8329, 0.6481, 0.9571], ["O", 0.7497, 0.167, 0.7378], ["O", 0.501, 0.0516, 0.691], ["Sc", 0.2263, 0.6064, 0.8794], ["O", 0.6503, 0.7711, 0.8517], ["Hf", 0.5907, 0.3567, 0.7848], ["O", 0.3428, 0.1524, 0.6407], ["O", 0.18, 0.6787, 0.6889], ["O", 0.3447, 0.6675, 0.6351], ["O", 0.4486, 0.991, 0.9139], ["Hf", 0.9766, 0.3556, 0.7838], ["O", 0.835, 0.1737, 0.6358], ["Hf", 0.1165, 0.6523, 0.7295], ["O", 0.3243, 0.1573, 0.9612], ["Sc", 0.2588, 0.9183, 0.89], ["O", 0.6421, 0.3315, 0.9627], ["O", 0.8855, 0.9692, 0.7472], ["O", 0.235, 0.0278, 0.7026], ["O", 0.4362, 0.6602, 0.8029], ["O", 0.2611, 0.9177, 0.8063], ["Hf", 0.4088, 0.4004, 0.8692], ["O", 0.1516, 0.9799, 0.9155], ["Hf", 0.2061, 0.5327, 0.6646], ["O", 0.8117, 0.1564, 0.6869], ["Hf", 0.3649, 0.5148, 0.9319], ["O", 0.0092, 0.4541, 0.7447], ["O", 0.0035, 0.0065, 0.9611], ["Hf", 0.7719, 0.0072, 0.7194], ["O", 0.5495, 0.5525, 0.9073], ["Sc", 0.257, 0.9419, 0.7654], ["O", 0.666, 0.8668, 0.9617], ["O", 0.1556, 0.3428, 0.6401], ["Hf", 0.9816, 0.182, 0.6623], ["Hf", 0.6804, 0.1406, 0.8162], ["O", 0.5567, 0.9421, 0.799], ["O", 0.9245, 0.5522, 0.7026], ["Hf", 0.5018, 0.8653, 0.9379], ["Sc", 0.3223, 0.0092, 0.6658], ["O", 0.0054, 0.163, 0.9169], ["O", 0.8322, 0.8345, 0.9123], ["O", 0.6799, 0.8582, 0.6878], ["O", 0.5072, 0.4975, 0.9599], ["O", 0.3419, 0.5276, 0.8627], ["Sc", 0.6658, 0.175, 0.6593], ["O", 0.4435, 0.1018, 0.7576], ["O", 0.0157, 0.6829, 0.7934], ["O", 0.0008, 0.479, 0.961], ["O", 0.1229, 0.7253, 0.9028], ["O", 0.8538, 0.6817, 0.6388], ["Sc", 0.8923, 0.3436, 0.7092], ["Sc", 0.4953, 0.8135, 0.8346], ["O", 0.1485, 0.4956, 0.8006], ["O", 0.8682, 0.1561, 0.8027], ["O", 0.0433, 0.5356, 0.6407], ["O", 0.5092, 0.9833, 0.6392], ["Sc", 0.6409, 0.76, 0.8935], ["Hf", 0.8632, 0.4692, 0.8718], ["O", 0.5167, 0.1901, 0.8124], ["O", 0.1194, 0.0136, 0.7638], ["O", 0.8191, 0.5711, 0.9037]]}, "structure_after_r2scan": {"lattice_angstrom": [[9.567, 5.524, 0.0], [-9.567, 5.524, 0.0], [0.0, 0.0, 46.813]], "sites_fractional": [["Ga", 0.0, 0.5012, 0.6008], ["Ga", 0.1663, 0.8365, 0.6015], ["Ga", 0.9924, 0.9975, 0.601], ["Ga", 0.1611, 0.3296, 0.6003], ["Ga", 0.329, 0.6667, 0.5958], ["Ga", 0.3304, 0.1647, 0.6017], ["Ga", 0.4984, 0.4987, 0.5923], ["Ga", 0.6635, 0.8306, 0.5971], ["Ga", 0.4992, 0.9983, 0.6], ["Ga", 0.6656, 0.3323, 0.5996], ["Ga", 0.8336, 0.6662, 0.6001], ["Ga", 0.8293, 0.1669, 0.5971], ["N", 0.1626, 0.6693, 0.5853], ["N", 0.333, 0.9997, 0.5865], ["N", 0.1621, 0.1639, 0.587], ["N", 0.3289, 0.4955, 0.5852], ["N", 0.4982, 0.8325, 0.5844], ["N", 0.4963, 0.3307, 0.5856], ["N", 0.6672, 0.6641, 0.5846], ["N", 0.8291, 0.9983, 0.5848], ["N", 0.662, 0.1644, 0.5847], ["N", 0.8338, 0.5005, 0.5863], ["N", 0.9992, 0.8353, 0.5865], ["N", 0.9994, 0.3359, 0.5855], ["Ga", 0.1646, 0.6675, 0.544], ["Ga", 0.3331, 0.9994, 0.5448], ["Ga", 0.1659, 0.1658, 0.545], ["Ga", 0.331, 0.4987, 0.543], ["Ga", 0.5003, 0.8346, 0.5433], ["Ga", 0.4993, 0.3305, 0.5436], ["Ga", 0.6688, 0.6676, 0.5429], ["Ga", 0.8338, 0.0003, 0.5436], ["Ga", 0.6655, 0.1658, 0.5437], ["Ga", 0.834, 0.5002, 0.5446], ["Ga", 0.0007, 0.8343, 0.5448], ["Ga", 0.0002, 0.3345, 0.5441], ["N", 0.0, 0.5, 0.5302], ["N", 0.1667, 0.8333, 0.5302], ["N", 0.0, 0.0, 0.5302], ["N", 0.1667, 0.3333, 0.5302], ["N", 0.3333, 0.6667, 0.5302], ["N", 0.3333, 0.1667, 0.5302], ["N", 0.5, 0.5, 0.5302], ["N", 0.6667, 0.8333, 0.5302], ["N", 0.5, 0.0, 0.5302], ["N", 0.6667, 0.3333, 0.5302], ["N", 0.8333, 0.6667, 0.5302], ["N", 0.8333, 0.1667, 0.5302], ["Ga", 0.0, 0.5, 0.4884], ["Ga", 0.1667, 0.8333, 0.4884], ["Ga", 0.0, 0.0, 0.4884], ["Ga", 0.1667, 0.3333, 0.4884], ["Ga", 0.3333, 0.6667, 0.4884], ["Ga", 0.3333, 0.1667, 0.4884], ["Ga", 0.5, 0.5, 0.4884], ["Ga", 0.6667, 0.8333, 0.4884], ["Ga", 0.5, 0.0, 0.4884], ["Ga", 0.6667, 0.3333, 0.4884], ["Ga", 0.8333, 0.6667, 0.4884], ["Ga", 0.8333, 0.1667, 0.4884], ["N", 0.1667, 0.6667, 0.4747], ["N", 0.3333, 1.0, 0.4747], ["N", 0.1667, 0.1667, 0.4747], ["N", 0.3333, 0.5, 0.4747], ["N", 0.5, 0.8333, 0.4747], ["N", 0.5, 0.3333, 0.4747], ["N", 0.6667, 0.6667, 0.4747], ["N", 0.8333, 1.0, 0.4747], ["N", 0.6667, 0.1667, 0.4747], ["N", 0.8333, 0.5, 0.4747], ["N", 0.0, 0.8333, 0.4747], ["N", 1.0, 0.3333, 0.4747], ["Ga", 0.1667, 0.6667, 0.4329], ["Ga", 0.3333, 1.0, 0.4329], ["Ga", 0.1667, 0.1667, 0.4329], ["Ga", 0.3333, 0.5, 0.4329], ["Ga", 0.5, 0.8333, 0.4329], ["Ga", 0.5, 0.3333, 0.4329], ["Ga", 0.6667, 0.6667, 0.4329], ["Ga", 0.8333, 1.0, 0.4329], ["Ga", 0.6667, 0.1667, 0.4329], ["Ga", 0.8333, 0.5, 0.4329], ["Ga", 0.0, 0.8333, 0.4329], ["Ga", 1.0, 0.3333, 0.4329], ["N", 0.0, 0.5, 0.4192], ["N", 0.1667, 0.8333, 0.4192], ["N", 0.0, 0.0, 0.4192], ["N", 0.1667, 0.3333, 0.4192], ["N", 0.3333, 0.6667, 0.4192], ["N", 0.3333, 0.1667, 0.4192], ["N", 0.5, 0.5, 0.4192], ["N", 0.6667, 0.8333, 0.4192], ["N", 0.5, 0.0, 0.4192], ["N", 0.6667, 0.3333, 0.4192], ["N", 0.8333, 0.6667, 0.4192], ["N", 0.8333, 0.1667, 0.4192], ["Ga", 0.0, 0.5, 0.3774], ["Ga", 0.1667, 0.8333, 0.3774], ["Ga", 0.0, 0.0, 0.3774], ["Ga", 0.1667, 0.3333, 0.3774], ["Ga", 0.3333, 0.6667, 0.3774], ["Ga", 0.3333, 0.1667, 0.3774], ["Ga", 0.5, 0.5, 0.3774], ["Ga", 0.6667, 0.8333, 0.3774], ["Ga", 0.5, 0.0, 0.3774], ["Ga", 0.6667, 0.3333, 0.3774], ["Ga", 0.8333, 0.6667, 0.3774], ["Ga", 0.8333, 0.1667, 0.3774], ["N", 0.1667, 0.6667, 0.3638], ["N", 0.3333, 1.0, 0.3638], ["N", 0.1667, 0.1667, 0.3638], ["N", 0.3333, 0.5, 0.3638], ["N", 0.5, 0.8333, 0.3638], ["N", 0.5, 0.3333, 0.3638], ["N", 0.6667, 0.6667, 0.3638], ["N", 0.8333, 1.0, 0.3638], ["N", 0.6667, 0.1667, 0.3638], ["N", 0.8333, 0.5, 0.3638], ["N", 0.0, 0.8333, 0.3638], ["N", 1.0, 0.3333, 0.3638], ["H", 0.3333, 1.0, 0.342], ["H", 0.1667, 0.1667, 0.342], ["H", 0.3333, 0.5, 0.342], ["H", 0.5, 0.8333, 0.342], ["H", 0.6667, 0.6667, 0.342], ["H", 0.6667, 0.1667, 0.342], ["H", 0.8333, 0.5, 0.342], ["H", 0.0, 0.8333, 0.342], ["H", 1.0, 0.3333, 0.342], ["Ga", 0.9993, 0.4965, 0.9986], ["Ga", 0.1695, 0.8341, 0.0073], ["Ga", 0.0022, 0.0026, 0.0003], ["Ga", 0.1709, 0.3355, 0.9987], ["Ga", 0.3398, 0.6671, 0.9994], ["Ga", 0.3339, 0.1696, 0.0008], ["Ga", 0.5025, 0.4994, 0.9993], ["Ga", 0.6676, 0.8352, 0.0004], ["Ga", 0.5046, 0.0019, 0.0042], ["Ga", 0.6687, 0.3353, 0.0011], ["Ga", 0.8342, 0.6638, 0.9967], ["Ga", 0.8376, 0.1688, 0.9989], ["N", 0.1699, 0.6659, 0.0128], ["N", 0.3344, 0.0027, 0.0151], ["N", 0.1678, 0.1681, 0.0139], ["N", 0.3365, 0.5005, 0.0135], ["N", 0.5013, 0.8327, 0.0152], ["N", 0.5003, 0.3336, 0.0145], ["N", 0.6708, 0.6683, 0.0125], ["N", 0.8355, 0.0012, 0.0139], ["N", 0.6732, 0.1707, 0.0144], ["N", 0.8367, 0.5024, 0.0134], ["N", 0.9998, 0.8319, 0.0128], ["N", 0.0044, 0.3335, 0.0136], ["Ga", 0.167, 0.664, 0.0556], ["Ga", 0.3346, 0.0022, 0.0568], ["Ga", 0.1667, 0.1677, 0.0553], ["Ga", 0.3337, 0.4993, 0.055], ["Ga", 0.5002, 0.8322, 0.0561], ["Ga", 0.5002, 0.334, 0.0556], ["Ga", 0.6672, 0.6666, 0.0545], ["Ga", 0.8332, 0.0007, 0.0552], ["Ga", 0.6693, 0.1686, 0.0557], ["Ga", 0.834, 0.5008, 0.0549], ["Ga", 0.9972, 0.8326, 0.0556], ["Ga", 0.0007, 0.3328, 0.0548], ["N", 0.0, 0.5, 0.0692], ["N", 0.1667, 0.8333, 0.0692], ["N", 0.0, 0.0, 0.0692], ["N", 0.1667, 0.3333, 0.0692], ["N", 0.3333, 0.6667, 0.0692], ["N", 0.3333, 0.1667, 0.0692], ["N", 0.5, 0.5, 0.0692], ["N", 0.6667, 0.8333, 0.0692], ["N", 0.5, 0.0, 0.0692], ["N", 0.6667, 0.3333, 0.0692], ["N", 0.8333, 0.6667, 0.0692], ["N", 0.8333, 0.1667, 0.0692], ["Ga", 0.0, 0.5, 0.111], ["Ga", 0.1667, 0.8333, 0.111], ["Ga", 0.0, 0.0, 0.111], ["Ga", 0.1667, 0.3333, 0.111], ["Ga", 0.3333, 0.6667, 0.111], ["Ga", 0.3333, 0.1667, 0.111], ["Ga", 0.5, 0.5, 0.111], ["Ga", 0.6667, 0.8333, 0.111], ["Ga", 0.5, 0.0, 0.111], ["Ga", 0.6667, 0.3333, 0.111], ["Ga", 0.8333, 0.6667, 0.111], ["Ga", 0.8333, 0.1667, 0.111], ["N", 0.1667, 0.6667, 0.1246], ["N", 0.3333, 1.0, 0.1246], ["N", 0.1667, 0.1667, 0.1246], ["N", 0.3333, 0.5, 0.1246], ["N", 0.5, 0.8333, 0.1246], ["N", 0.5, 0.3333, 0.1246], ["N", 0.6667, 0.6667, 0.1246], ["N", 0.8333, 1.0, 0.1246], ["N", 0.6667, 0.1667, 0.1246], ["N", 0.8333, 0.5, 0.1246], ["N", 0.0, 0.8333, 0.1246], ["N", 1.0, 0.3333, 0.1246], ["Ga", 0.1667, 0.6667, 0.1664], ["Ga", 0.3333, 1.0, 0.1664], ["Ga", 0.1667, 0.1667, 0.1664], ["Ga", 0.3333, 0.5, 0.1664], ["Ga", 0.5, 0.8333, 0.1664], ["Ga", 0.5, 0.3333, 0.1664], ["Ga", 0.6667, 0.6667, 0.1664], ["Ga", 0.8333, 1.0, 0.1664], ["Ga", 0.6667, 0.1667, 0.1664], ["Ga", 0.8333, 0.5, 0.1664], ["Ga", 0.0, 0.8333, 0.1664], ["Ga", 1.0, 0.3333, 0.1664], ["N", 0.0, 0.5, 0.1801], ["N", 0.1667, 0.8333, 0.1801], ["N", 0.0, 0.0, 0.1801], ["N", 0.1667, 0.3333, 0.1801], ["N", 0.3333, 0.6667, 0.1801], ["N", 0.3333, 0.1667, 0.1801], ["N", 0.5, 0.5, 0.1801], ["N", 0.6667, 0.8333, 0.1801], ["N", 0.5, 0.0, 0.1801], ["N", 0.6667, 0.3333, 0.1801], ["N", 0.8333, 0.6667, 0.1801], ["N", 0.8333, 0.1667, 0.1801], ["Ga", 0.0, 0.5, 0.2219], ["Ga", 0.1667, 0.8333, 0.2219], ["Ga", 0.0, 0.0, 0.2219], ["Ga", 0.1667, 0.3333, 0.2219], ["Ga", 0.3333, 0.6667, 0.2219], ["Ga", 0.3333, 0.1667, 0.2219], ["Ga", 0.5, 0.5, 0.2219], ["Ga", 0.6667, 0.8333, 0.2219], ["Ga", 0.5, 0.0, 0.2219], ["Ga", 0.6667, 0.3333, 0.2219], ["Ga", 0.8333, 0.6667, 0.2219], ["Ga", 0.8333, 0.1667, 0.2219], ["N", 0.1667, 0.6667, 0.2356], ["N", 0.3333, 1.0, 0.2356], ["N", 0.1667, 0.1667, 0.2356], ["N", 0.3333, 0.5, 0.2356], ["N", 0.5, 0.8333, 0.2356], ["N", 0.5, 0.3333, 0.2356], ["N", 0.6667, 0.6667, 0.2356], ["N", 0.8333, 1.0, 0.2356], ["N", 0.6667, 0.1667, 0.2356], ["N", 0.8333, 0.5, 0.2356], ["N", 0.0, 0.8333, 0.2356], ["N", 1.0, 0.3333, 0.2356], ["H", 0.3333, 1.0, 0.2574], ["H", 0.1667, 0.1667, 0.2574], ["H", 0.3333, 0.5, 0.2574], ["H", 0.5, 0.8333, 0.2574], ["H", 0.6667, 0.6667, 0.2574], ["H", 0.6667, 0.1667, 0.2574], ["H", 0.8333, 0.5, 0.2574], ["H", 0.0, 0.8333, 0.2574], ["H", 1.0, 0.3333, 0.2574], ["Sc", 0.5156, 0.6612, 0.7151], ["O", 0.2984, 0.2452, 0.8433], ["O", 0.1922, 0.339, 0.9592], ["O", 0.9055, 0.9973, 0.6917], ["Sc", 0.49, 0.8003, 0.6575], ["O", 0.0586, 0.5488, 0.8561], ["O", 0.6268, 0.3941, 0.7436], ["O", 0.8555, 0.1699, 0.9597], ["O", 0.4375, 0.7075, 0.9084], ["O", 0.7829, 0.3438, 0.7921], ["O", 0.4294, 0.1035, 0.8677], ["Hf", 0.7934, 0.8107, 0.6648], ["O", 0.3792, 0.5751, 0.7498], ["O", 0.1808, 0.4789, 0.9145], ["Sc", 0.4899, 0.1586, 0.942], ["O", 0.6747, 0.9558, 0.911], ["Hf", 0.1234, 0.7425, 0.8328], ["O", 0.5983, 0.8378, 0.7407], ["Hf", 0.7485, 0.544, 0.712], ["O", 0.8703, 0.3427, 0.9026], ["O", 0.9243, 0.7716, 0.6898], ["O", 0.1153, 0.282, 0.7782], ["O", 0.583, 0.2997, 0.9099], ["Hf", 0.3121, 0.4731, 0.7864], ["O", 0.7345, 0.5845, 0.7957], ["Hf", 0.8441, 0.997, 0.9358], ["O", 0.3764, 0.6172, 0.6852], ["O", 0.6435, 0.6117, 0.6898], ["O", 0.7995, 0.698, 0.7406], ["O", 0.6248, 0.0266, 0.852], ["Hf", 0.5575, 0.1887, 0.726], ["O", 0.164, 0.845, 0.6414], ["Hf", 0.3329, 0.0929, 0.8329], ["O", 0.3158, 0.7817, 0.8538], ["Sc", 0.6193, 0.1491, 0.8826], ["Hf", 0.7473, 0.6782, 0.8336], ["O", 0.3731, 0.6758, 0.9607], ["O", 0.6987, 0.3353, 0.6964], ["O", 0.9086, 0.6653, 0.8485], ["Hf", 0.1764, 0.1569, 0.9331], ["O", 0.6597, 0.3196, 0.6373], ["O", 0.0491, 0.3548, 0.6887], ["O", 0.6057, 0.495, 0.8499], ["Hf", 0.665, 0.4841, 0.9329], ["O", 0.8695, 0.8586, 0.8053], ["O", 0.947, 0.9944, 0.6396], ["Sc", 0.9739, 0.0721, 0.7846], ["O", 0.1635, 0.9201, 0.8534], ["O", 0.0668, 0.7818, 0.738], ["O", 0.6415, 0.7903, 0.6354], ["Hf", 0.0128, 0.9303, 0.7205], ["O", 0.4351, 0.3921, 0.7906], ["Hf", 0.9959, 0.3449, 0.9327], ["O", 0.4942, 0.0038, 0.9658], ["O", 0.7369, 0.2985, 0.8519], ["Sc", 0.9735, 0.7603, 0.9208], ["O", 0.2979, 0.785, 0.7503], ["Sc", 0.4605, 0.7897, 0.7713], ["Sc", 0.0099, 0.6795, 0.6631], ["Hf", 0.9143, 0.7522, 0.7765], ["O", 0.3181, 0.321, 0.91], ["O", 0.8356, 0.6509, 0.9574], ["O", 0.7137, 0.1565, 0.7373], ["O", 0.4768, 0.0779, 0.6904], ["Sc", 0.2349, 0.6057, 0.8797], ["O", 0.6538, 0.7768, 0.8528], ["Hf", 0.6054, 0.3795, 0.7873], ["O", 0.3278, 0.1577, 0.6399], ["O", 0.1788, 0.6799, 0.687], ["O", 0.3285, 0.6553, 0.6343], ["O", 0.4556, 0.9963, 0.9136], ["Hf", 0.9844, 0.3683, 0.7856], ["O", 0.826, 0.1737, 0.636], ["Hf", 0.1271, 0.6477, 0.7283], ["O", 0.3259, 0.1581, 0.9614], ["Sc", 0.2662, 0.9232, 0.8901], ["O", 0.6449, 0.3317, 0.9625], ["O", 0.9015, 0.025, 0.7445], ["O", 0.1847, 0.0291, 0.7006], ["O", 0.4412, 0.6686, 0.8047], ["O", 0.2707, 0.9192, 0.8062], ["Hf", 0.4176, 0.3991, 0.8696], ["O", 0.1566, 0.9847, 0.9153], ["Hf", 0.1893, 0.5195, 0.6638], ["O", 0.7966, 0.1534, 0.6876], ["Hf", 0.3661, 0.514, 0.932], ["O", 0.0113, 0.449, 0.7453], ["O", 0.0053, 0.0058, 0.9612], ["Hf", 0.7468, 0.0021, 0.7197], ["O", 0.5528, 0.5532, 0.9076], ["Sc", 0.2468, 0.9306, 0.7651], ["O", 0.6672, 0.8673, 0.9617], ["O", 0.1392, 0.332, 0.6397], ["Hf", 0.9623, 0.1707, 0.6626], ["Hf", 0.6829, 0.1501, 0.8162], ["O", 0.5602, 0.9512, 0.7993], ["O", 0.9311, 0.5481, 0.7034], ["Hf", 0.5034, 0.8666, 0.9377], ["Sc", 0.2939, 0.0182, 0.6671], ["O", 0.0068, 0.1639, 0.9171], ["O", 0.8366, 0.8366, 0.9123], ["O", 0.6405, 0.848, 0.688], ["O", 0.5086, 0.4974, 0.9601], ["O", 0.3453, 0.5216, 0.8636], ["Sc", 0.65, 0.1772, 0.6608], ["O", 0.4093, 0.1079, 0.7539], ["O", 0.0333, 0.6892, 0.7939], ["O", 0.0005, 0.4784, 0.9608], ["O", 0.1288, 0.7319, 0.9036], ["O", 0.8451, 0.6863, 0.6392], ["Sc", 0.8807, 0.3405, 0.7109], ["Sc", 0.5064, 0.8261, 0.8355], ["O", 0.1547, 0.5123, 0.8019], ["O", 0.8675, 0.1636, 0.8025], ["O", 0.0298, 0.5305, 0.6401], ["O", 0.5081, 0.9817, 0.6396], ["Sc", 0.643, 0.7603, 0.8944], ["Hf", 0.8679, 0.4747, 0.8721], ["O", 0.5211, 0.1963, 0.8106], ["O", 0.0736, 0.9664, 0.7662], ["O", 0.824, 0.5736, 0.9042]]}, "definitions": "The barrier for holes is the channel's valence edge less the insulator's, and that for electrons is the insulator's conduction edge less the channel's. By our own rule, the glass's valence edge passes over one filled level for every 20 anions, which in oxides usually puts it 0.2 to 0.7 eV under the highest, and with nitrogen can put it further. Its conduction edge passes over up to as many empty levels that are spread over fewer than ten atoms.", "notes_on_the_results": {"known_limit": "Against 12 measured cases on GaN and SiC, ten of this method's conduction edges were within about 0.8 eV, as often high as low. MgO's was about 3 eV too low, and that of an oxide of Al and Ti 1.5 eV too high. So a change in the barrier for electrons between insulators was no better than predicting none. "}, "run_times": ["r²SCAN and HSE06 on the channel's crystal (4 atoms): 11 s on 16 vCPUs (Intel Xeon).", "melt, quench and vibrations of the glass with PET-MAD, 6 runs (98 atoms): 1,134 to 1,281 s each on 4 vCPUs (Intel Xeon).", "r²SCAN relaxation of the glass in the DFT code, 6 runs (98 atoms): 154 to 332 s each on 16 vCPUs (AMD EPYC, Intel Xeon).", "levels of the glass in the DFT code, once with HSE06 and twice with dielectric-dependent PBE0, 6 runs (98 atoms): 350 to 711 s each on 16 vCPUs (AMD EPYC, Intel Xeon).", "melt and quench of the insulator on the channel with PET-MAD, 10 runs (289 atoms): 847 to 1,602 s each on 16 vCPUs (AMD EPYC, Intel Xeon).", "r²SCAN relaxation of the stack in the DFT code, 10 runs (379 atoms): 498 to 1,521 s each on 16 vCPUs (AMD EPYC)."]}